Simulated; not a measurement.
{"film": "amorphous In–Ga–Zn oxide (In:Ga:Zn = 2:3:1)", "defect": "none", "method": "Plane-wave PAW DFT in VASP 6.6.1, with the potentials In_d, Ga_d_GW, Zn, O and H, at 450 eV, in a periodic amorphous cell of about 72 metal atoms, made self-consistent at the one k-point (¼, ¼, ¼). Each run begins with a rough one in PBEsol, which in a charged cell gives a BRMIX warning, as it starts from neutral atoms. Every run is a single point at a structure that r²SCAN relaxed in our DFT code, in a cell that a learned potential had quenched. r²SCAN and LAK are meta-GGAs, and HSE06 is a screened hybrid. A quadrupole coupling, as NMR sees it, is C_Q = eQV_zz/h, where V_zz is the largest principal value in size of the electric field gradient at the nucleus, with the atoms at rest and no spin. η is that tensor's asymmetry, from 0 to 1, and near 1 the sign of C_Q means little. Q is 2.85783 for ²H, −25.58 for ¹⁷O, 772 for ¹¹⁵In, 107 for ⁷¹Ga and 122 for ⁶⁷Zn, in mb (Pyykkö, Mol. Phys. 116, 1328, 2018), the last good to 8%. The cores are frozen, so their polarisation is left out. Semicore r²SCAN frees the s and p shells under the metals' d shells, with their _sv_GW potentials at 520 eV. In, Ga and Zn count as bonded to O within 2.65, 2.35 and 2.5 Å, and to H within 2.45, 2.2 and 2.25, and H to O within 1.3.", "film's_making": "The film is modelled by 8 cubic, periodic and stoichiometric cells of 174 atoms, with no surface and no hydrogen of their own. A learned potential cooled each from a melt, at 10 K/ps from 1,900 to 700 K, at no pressure. r²SCAN relaxed the cells to zero pressure, though a cube keeps a shear stress of about 1 GPa, and aged them: it put a vacancy (neutral, and +2) or a proton at each O, or a hydride beside each metal atom, relaxed, undid that and relaxed again, and kept any form that was over 0.04 eV lower with no O–O or metal–metal bond. A wider search can still find lower ones. A sputtered or ALD film isn't made so, and its structure may differ.", "known_errors": "Against PySCF's r²SCAN with all electrons in 11 small molecules, the gradients at In, Ga and Zn were on average 10 to 12% too small with the usual potentials, and 2 to 4% with semicore ones, which free the next s and p shells. With either they were about 4% too small at O, and 3% too large at H. In four cells of amorphous InGaZnO₄, semicore potentials raised In's by 10%, Ga's by 9% and Zn's by 4%. No value here is corrected for that. In five defects' cells with the usual potentials, a cutoff of 600 eV or four k-points moved an element's in r²SCAN by under 1% on average. No larger cell was tried, and no second code has repeated a film.", "lab_check": "Against seven measured couplings of Zn, Ga and O in crystalline oxides and hydroxides, r²SCAN's median miss was 20%, which misses our bar of 15%, LAK's 20% and HSE06's 18%. r²SCAN's were 20 to 26% too small at three Ga, 43% at the one Zn, and up to 17% too large at three O. With semicore potentials, which we tried afterwards, its median miss was 18%. We found none at In or H, or in a film.", "summary_of": "Quadrupole couplings", "density_g/cm³": 5.81, "cells": 8, "the mean size of ¹¹⁵In's C_Q over a cell's atoms, in MHz": {"values": 8, "mean": {"r²SCAN": 204, "LAK": 202, "HSE06": 214, "semicore r²SCAN": 222}, "standard_deviation": {"r²SCAN": 11, "LAK": 11, "HSE06": 12, "semicore r²SCAN": 11}, "least": {"r²SCAN": 191, "LAK": 189, "HSE06": 201, "semicore r²SCAN": 208}, "most": {"r²SCAN": 220, "LAK": 218, "HSE06": 232, "semicore r²SCAN": 238}}, "the mean size of ¹⁷O's C_Q over a cell's atoms, in MHz": {"values": 8, "mean": {"r²SCAN": 4.15, "LAK": 3.89, "HSE06": 4.32, "semicore r²SCAN": 4.16}, "standard_deviation": {"r²SCAN": 0.15, "LAK": 0.14, "HSE06": 0.16, "semicore r²SCAN": 0.15}, "least": {"r²SCAN": 3.93, "LAK": 3.68, "HSE06": 4.08, "semicore r²SCAN": 3.93}, "most": {"r²SCAN": 4.36, "LAK": 4.07, "HSE06": 4.54, "semicore r²SCAN": 4.36}}, "the mean size of ⁶⁷Zn's C_Q over a cell's atoms, in MHz": {"values": 8, "mean": {"r²SCAN": 21.5, "LAK": 21.8, "HSE06": 22.0, "semicore r²SCAN": 22.3}, "standard_deviation": {"r²SCAN": 1.2, "LAK": 1.2, "HSE06": 1.2, "semicore r²SCAN": 1.2}, "least": {"r²SCAN": 19.2, "LAK": 19.5, "HSE06": 19.7, "semicore r²SCAN": 19.9}, "most": {"r²SCAN": 23.3, "LAK": 23.7, "HSE06": 23.7, "semicore r²SCAN": 23.8}}, "the mean size of ⁷¹Ga's C_Q over a cell's atoms, in MHz": {"values": 8, "mean": {"r²SCAN": 15.9, "LAK": 16.0, "HSE06": 16.5, "semicore r²SCAN": 17.4}, "standard_deviation": {"r²SCAN": 1.4, "LAK": 1.4, "HSE06": 1.5, "semicore r²SCAN": 1.5}, "least": {"r²SCAN": 13.6, "LAK": 13.6, "HSE06": 14.1, "semicore r²SCAN": 14.8}, "most": {"r²SCAN": 17.7, "LAK": 17.8, "HSE06": 18.4, "semicore r²SCAN": 19.3}}}